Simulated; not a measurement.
{"formula": "Rb3KTl2Cl6", "space_group": "C2/m", "property": "phonon spectrum", "method": {"name": "harmonic phonons by finite displacements in r²SCAN+rVV10", "program": "The DFT code for the forces and phonopy 4.13 for the interpolation, with our own scripts for the force constants and sums", "known_error": "In our tests of r²SCAN on insulators without moments, the highest optical frequency at Γ, without any longitudinal shift, was typically 1.3% from the measured one (91 crystals) and the entropy at 298 K 1.2% (62), with nine in ten within about 6 and 4%, but one soft polar mode was 30% too low."}, "notes": ["The force constants are from frozen waves at 6 distinct wavevectors, on a superlattice that is at least 15 Å across.", "The LO–TO splitting is from Born charges and ε∞ found by perturbation theory with r²SCAN.", "The optical frequencies at Γ are without the shift of the longitudinal modes.", "The sums over the modes are given whether or not the crystal survives to each temperature, and leave out anharmonicity and thermal expansion.", "An instability between the calculated wavevectors could be missed, as could a weak one to a uniform strain.", "The Debye temperature is that of a Debye spectrum with the same mean frequency, and can lie far from the usual one, which rests on the sound waves.", "The dispersion's lines are in the reciprocal axes of the conventional cell, and run from Γ up to the wave that doubles the primitive cell. A point with * is interpolated, which is least sure for the lowest branches, and can make a real mode imaginary. At ζ = 0 the longitudinal modes have their shift for that direction.", "Wavevectors q are in the reciprocal axes of the conventional cell. After ≡ comes the shortest equivalent one.", "The vibrations are calculated without spin–orbit coupling, which can shift them with such heavy atoms.", "The remaining notes are on the crystal's structure and ground state.", "Without spin–orbit coupling, the gap in r²SCAN+rVV10 of a halide of Tl or Pb is typically about 10% too narrow.", "With spin–orbit coupling a gap in r²SCAN+rVV10 is usually too narrow, so it needn't be nearer the real one than the gap without."], "values": {"has_imaginary_modes": false, "highest_frequency_cm-1": 186, "optical_frequencies_at_gamma_cm-1": [39, 41, 43, 48, 48, 52, 56, 59, 64, 68, 69, 76, 95, 99, 100, 109, 109, 113, 116, 116, 118, 119, 120, 125, 126, 128, 129, 137, 140, 143, 143, 146, 153], "highest_longitudinal_frequency_at_gamma_cm-1": 186, "frequencies_at_zone_boundary_cm-1": {"q = (1, 0, 0) ≡ (0, 1, 0)": [23, 25, 27, 28, 35, 42, 46, 48, 49, 55, 63, 64, 66, 66, 68, 88, 97, 104, 105, 113, 115, 117, 117, 118, 119, 120, 124, 128, 130, 131, 140, 145, 146, 151, 161, 173], "q = (1/2, 1/2, 0)": [26, 30, 35, 36, 37, 41, 51, 54, 54, 56, 60, 64, 66, 71, 81, 86, 88, 97, 103, 105, 106, 113, 118, 119, 121, 128, 128, 131, 132, 132, 142, 143, 146, 147, 158, 170], "q = (1/2, 1/2, 1/2)": [26, 28, 30, 31, 32, 35, 43, 45, 51, 55, 55, 62, 64, 71, 72, 92, 98, 102, 109, 112, 112, 117, 117, 117, 119, 120, 125, 129, 135, 135, 141, 143, 146, 149, 156, 164], "q = (1, 0, 1/2) ≡ (0, 1, 1/2)": [29, 30, 32, 34, 35, 42, 46, 53, 54, 58, 58, 65, 67, 72, 81, 83, 94, 96, 103, 106, 110, 110, 119, 122, 122, 127, 128, 132, 132, 137, 141, 141, 146, 152, 152, 158], "q = (0, 0, 1/2)": [32, 32, 39, 42, 42, 43, 48, 48, 52, 57, 63, 64, 65, 68, 76, 84, 94, 94, 100, 108, 109, 111, 115, 120, 124, 126, 128, 129, 130, 132, 138, 141, 143, 147, 173, 173]}, "dispersion_cm-1": {"(ζ, 0, 0)": {"ζ = 0": [0, 0, 0, 39, 41, 43, 48, 52, 52, 58, 59, 64, 68, 69, 76, 95, 99, 100, 109, 109, 116, 116, 118, 118, 119, 125, 126, 127, 129, 135, 137, 142, 143, 146, 153, 186], "ζ = 1/2*": [29, 30, 34, 36, 39, 41, 48, 53, 54, 57, 59, 65, 67, 69, 74, 89, 92, 95, 103, 109, 110, 112, 120, 122, 123, 125, 127, 130, 131, 131, 141, 142, 145, 149, 153, 174], "ζ = 1": [23, 25, 27, 28, 35, 42, 46, 48, 49, 55, 63, 64, 66, 66, 68, 88, 97, 104, 105, 113, 115, 117, 117, 118, 119, 120, 124, 128, 130, 131, 140, 145, 146, 151, 161, 173]}, "(0, ζ, 0)": {"ζ = 0": [0, 0, 0, 39, 41, 43, 48, 52, 52, 56, 59, 64, 68, 70, 76, 95, 99, 100, 109, 109, 113, 116, 118, 119, 120, 125, 126, 128, 129, 136, 137, 140, 143, 146, 153, 186], "ζ = 1/2*": [11, 26, 31, 35, 36, 39, 46, 49, 54, 54, 55, 61, 65, 67, 72, 98, 99, 102, 106, 112, 115, 116, 116, 119, 120, 122, 125, 128, 128, 135, 140, 143, 144, 150, 152, 181], "ζ = 1": [23, 25, 27, 28, 35, 42, 46, 48, 49, 55, 63, 64, 66, 66, 68, 88, 97, 104, 105, 113, 115, 117, 117, 118, 119, 120, 124, 128, 130, 131, 140, 145, 146, 151, 161, 173]}, "(0, 0, ζ)": {"ζ = 0": [0, 0, 0, 39, 41, 43, 48, 48, 52, 56, 60, 64, 69, 69, 76, 96, 99, 100, 109, 109, 116, 116, 117, 118, 119, 125, 126, 127, 129, 135, 137, 141, 143, 146, 153, 184], "ζ = 1/4*": [21, 22, 28, 39, 42, 43, 47, 48, 53, 54, 59, 60, 68, 74, 77, 90, 95, 98, 105, 109, 112, 112, 113, 119, 122, 126, 127, 128, 130, 132, 138, 142, 144, 146, 161, 181], "ζ = 1/2": [32, 32, 39, 42, 42, 43, 48, 48, 52, 57, 63, 64, 65, 68, 76, 84, 94, 94, 100, 108, 109, 111, 115, 120, 124, 126, 128, 129, 130, 132, 138, 141, 143, 147, 173, 173]}}, "density_of_states": {"bin_width_cm-1": 10, "percent_of_modes": [0, 1, 4, 9, 6, 9, 6, 5, 1, 6, 7, 10, 12, 6, 8, 4, 2, 1, 0]}, "mean_frequency_cm-1": 93, "mean_frequency_by_element_cm-1": {"Rb": 77, "K": 113, "Tl": 42, "Cl": 115}, "debye_temperature_of_the_mean_frequency_K": 179, "widest_gap_cm-1": 0, "zero_point_energy_meV_per_atom": 17.3, "vibrational_free_energy_meV_per_atom": {"50 K": 15, "100 K": 6, "200 K": -27, "298 K": -71, "600 K": -253, "1000 K": -554}, "vibrational_entropy_J_per_K_mol_atoms": {"50 K": 10.6, "100 K": 23.1, "200 K": 38.9, "298 K": 48.5, "600 K": 65.8, "1000 K": 78.5}, "isochoric_heat_capacity_J_per_K_mol_atoms": {"50 K": 14.3, "100 K": 21.1, "200 K": 23.9, "298 K": 24.4, "600 K": 24.8, "1000 K": 24.9}, "isochoric_specific_heat_at_298_K_J_per_g_K": 0.32, "mean_on_site_force_constant_N_per_m": {"Rb": 36, "K": 32, "Tl": 27, "Cl": 30}, "rms_displacement_along_one_axis_at_298_K_Å": {"Rb": 0.181, "K": 0.177, "Tl": 0.186, "Cl": 0.188}, "rms_displacement_along_one_axis_at_0_K_Å": {"Rb": 0.057, "K": 0.067, "Tl": 0.048, "Cl": 0.07}, "rms_displacement_by_axis_at_298_K_Å": {"Rb": {"a": 0.178, "b": 0.179, "c": 0.185}, "K": {"a": 0.179, "b": 0.18, "c": 0.173}, "Tl": {"a": 0.185, "b": 0.188, "c": 0.182}, "Cl": {"a": 0.188, "b": 0.19, "c": 0.186}}}, "structure": {"cell": {"a": 7.899, "b": 13.669, "c": 7.849, "beta": 109.58}, "sites": [["Rb", "2a", 0, 0, 0], ["Rb", "4g", 0, 0.3305, 0], ["K", "2d", 0, 0.5, 0.5], ["Tl", "4h", 0, 0.1657, 0.5], ["Cl", "4i", 0.2542, 0, 0.7443], ["Cl", "8j", 0.244, 0.3362, 0.7413]], "relaxed_in": "r²SCAN+rVV10", "starting_structure": "a calculated one from the Alexandria database"}, "ground_state": {"method": "r²SCAN+rVV10", "program": "dft", "energy_above_hull_meV_per_atom": 17, "magnetic_order": "none"}, "notes_on_the_results": {"notes": ["The zone's boundary is listed only where a wave doubles the cell. The softest mode there has 62% of its kinetic energy on Tl, 20% on Rb and 18% on Cl. Tl moves furthest.", "The spectrum has no gap wider than 6 cm⁻¹."]}, "run_times": {"this_property": ["r²SCAN+rVV10 single point, 27 runs (12 atoms, 40 k-points): 33 to 52 s each on 4 vCPUs (Intel Xeon), summing to 20 min.", "r²SCAN+rVV10 single point, 72 runs (24 atoms, 20 k-points): 8 to 33 s each on 16 vCPUs, summing to 19 min.", "r²SCAN DFPT permittivity and Born charges with their ground state (12 atoms, 3×3×3 k-mesh, further k-points of its own for the field's response): 17 s on 16 vCPUs (AMD EPYC).", "phonopy, phonon spectrum and thermal properties from given force constants (12 atoms): 5 s on 4 vCPUs (Intel Xeon).", "phonopy, phonon density of states from given force constants (12 atoms): 2 s on 4 vCPUs (Intel Xeon).", "phonopy, phonon dispersion from given force constants (12 atoms): 1 s on 4 vCPUs (Intel Xeon).", "Together these used 6.4 vCPU-hours."]}}